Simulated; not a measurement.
{"formula": "C20H18N4", "space_group": "P-1", "property": "refractive index and optical absorption", "method": {"name": "r²SCAN+rVV10 by independent particles, moved to HSE06's gap, without excitons, local fields, phonons or spin–orbit coupling", "program": "dft", "known_error": "In our tests on three crystals of molecules or rare-gas atoms the refractive index was 6 to 9% too high, partly because their relaxed cells are denser than the measured ones."}, "notes": ["Local fields, which are strong in a molecule or a molecular ion, would lower the index most along its bonds, and can halve the birefringence.", "The onsets rest on HSE06's gap, which is too narrow in such crystals, and leave out excitons, which lower a real edge and so take back much of that error, or reverse it. In our two tests, that gap lay 0.3 and 0.4 eV above the measured edge of absorption.", "Coordinates of k are in the reciprocal axes of the conventional cell.", "The remaining notes are on the crystal's structure and ground state.", "In a crystal of molecules, the gap in r²SCAN+rVV10 was typically 35 to 45% narrower than by G₀W₀ in our tests."], "values": {"refractive_index_at_long_wavelengths": 1.85, "electronic_permittivity": 3.48, "refractive_index_at_589_nm": 1.95, "refractive_index_at_589_nm_by_polarisation": {"at 36° from c": 1.59, "at 36° from b": 1.87, "at 55° from b": 2.4}, "birefringence_at_long_wavelengths": 0.594, "birefringence_at_589_nm": 0.807, "abbe_number": 7.1, "onset_of_direct_absorption_at_1_per_μm_eV": 2.88, "onset_above_band_gap_eV": 0.09, "onset_of_direct_absorption_at_10_per_μm_eV": 2.91, "direct_absorption_at_589_nm_per_μm": 0, "efficiency_of_an_ideal_solar_cell_0.5_μm_thick_by_direct_absorption_percent": 5.0}, "structure": {"cell": {"a": 5.779, "b": 8.082, "c": 8.648, "alpha": 95.09, "beta": 89.78, "gamma": 105.38}, "sites": [["C", "2i", -0.0059, 0.1906, 0.1258], ["C", "2i", 0.0517, 0.5296, 0.7878], ["C", "2i", 0.0374, 0.6423, 0.2993], ["C", "2i", 0.077, 0.3466, 0.2142], ["C", "2i", 0.1262, 0.2415, 0.6905], ["C", "2i", 0.2626, 0.5732, 0.878], ["C", "2i", 0.3316, 0.7339, 0.9623], ["C", "2i", 0.3636, 0.8401, 0.4313], ["C", "2i", 0.4078, 0.9871, 0.3496], ["C", "2i", 0.4599, 0.8553, 0.5815], ["H", "2i", 0.0624, 0.133, 0.6034], ["H", "2i", 0.0937, 0.0937, 0.123], ["H", "2i", 0.1404, 0.1899, 0.8018], ["H", "2i", 0.2399, 0.3742, 0.2842], ["H", "2i", 0.3068, 0.3135, 0.6616], ["H", "2i", 0.3728, 0.4843, 0.8838], ["H", "2i", 0.3426, 0.9754, 0.2305], ["H", "2i", 0.427, 0.7412, 0.644], ["H", "2i", 0.4951, 0.7709, 0.0335], ["N", "2i", 0.2067, 0.8509, 0.9627], ["N", "2i", 0.2478, 0.6769, 0.3614]], "relaxed_in": "r²SCAN+rVV10", "starting_structure": "a measured one from the Crystallography Open Database"}, "ground_state": {"method": "r²SCAN+rVV10", "program": "dft", "energy_above_hull_meV_per_atom": 205, "magnetic_order": "none"}, "notes_on_the_results": {"notes": ["Every transition is moved up by 0.80 eV, which makes the least direct gap 2.88 eV, as in HSE06. The band gap in HSE06 is 2.80 eV, and without phonons nothing is absorbed between the two.", "The transition across r²SCAN+rVV10's least direct gap, at the zone-boundary point k = (0.5, −0.5, 0.5), is weak: its Kane energy 2|p|²/m is 0.63 eV, as a mean over polarisations. The first transition at that point whose mean Kane energy is 1 eV or more lies 1.56 eV higher. But absorption is strong just above that gap, so the transition across the least direct gap doesn't describe the edge.", "Some polarisation reaches 1 per μm at 2.88 eV, but from 3.58 to 4.10 eV none does, and only at 4.28 eV do they all. The first polarisation lies at 50° from b and the last at 41° from c, 69° apart. In between, the strongest absorption falls back to 0.00 per μm, at 3.76 eV.", "Up to 10 eV, the mean ε₂, smoothed by 0.1 eV, has peaks of 3.0 at 3.1 eV, 4.1 at 4.9 eV, 5.1 at 6.2 eV and 1.9 at 7.4 eV.", "The mean indices, the absorption, its onsets and the efficiency are from n and k averaged over the three principal polarisations, whose permittivities are the eigenvalues of the complex tensor. The electronic permittivity is the mean of those eigenvalues in the static limit, and so needn't be the mean index squared.", "Sunlight (AM1.5G) offers 3.1 mA/cm² above the band gap of 2.80 eV, of which a film 500 nm thick on a mirror, with no reflection at its front, absorbs 2.2 by direct transitions. With only the radiative loss of a perfect absorber with that gap, a film's efficiency would be 5.0%."]}, "run_times": {"this_property": ["HSE06 single point with band energies (42 atoms, 30 k-points, bands at 6 k-points): 15 s on 16 vCPUs (AMD EPYC).", "r²SCAN+rVV10 single point with independent-particle optics (42 atoms, 48 k-points, 24-point k-mesh for the optics, 157 bands, k·p interpolation between the k-points): 19 s on 16 vCPUs (AMD EPYC).", "r²SCAN+rVV10 single point with independent-particle optics (42 atoms, 48 k-points, 1 k-point for the optics, 54 empty bands): 17 s on 16 vCPUs (AMD EPYC).", "Together these used 14 vCPU-minutes."]}}